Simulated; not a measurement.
{"formula": "C9H15NO", "space_group": "P2_1", "property": "relaxed structure and formation energy", "method": {"name": "r²SCAN+rVV10", "program": "dft", "known_error": "On molecular and organic crystals with hydrogen in our tests, none with a Hubbard U, it put 14 formation energies 0.1 eV per atom below their measured enthalpies, and made volumes 5% too small, on average. Its competing phases and elements may have used any of our builds. Put on one zero, their energies agreed within 0.13 meV per atom in nine of ten, but about one magnetic run in fifty ended in another state."}, "notes": ["The hull is built from a list of measured and predicted phases of these elements, in the same method. Most of those were relaxed by a learned potential and then loosely by DFT, which in a few left the potential's cell as it was.", "The formation energy leaves out zero-point energy, which matters with so much hydrogen, and in our tests those of compounds rich in N–H bonds lay 0.06 to 0.19 eV per atom below their measured enthalpies.", "The cohesive energy is relative to free atoms, and not to free molecules.", "An organic compound can lie far above the hull and still keep, since its bonds change only over high barriers.", "The groups are judged by their atoms' distances, and leave out bonds to metals.", "A label such as C1 counts that element's sites, in the structure's order.", "The formation energy is relative to graphite, H₂ molecules, O₂ molecules and N₂ molecules.", "Our list of phases has no other structure of this formula, so none was compared.", "In a crystal of molecules, the gap in r²SCAN+rVV10 was typically 35 to 45% narrower than by G₀W₀ in our tests."], "structure": {"cell": {"a": 5.12, "b": 8.321, "c": 9.706, "beta": 97.14}, "sites": [["C", "2a", 0.0236, -0.0011, 0.258], ["C", "2a", 0.0396, 0.6634, 0.807], ["C", "2a", 0.0408, 0.3852, 0.8651], ["C", "2a", 0.0659, 0.7882, 0.6961], ["C", "2a", 0.0977, 0.2129, 0.8281], ["C", "2a", 0.2013, 0.2957, 0.3947], ["C", "2a", 0.2899, 0, 0.3451], ["C", "2a", 0.2763, 0.4719, 0.9455], ["C", "2a", 0.2879, 0.1313, 0.4561], ["H", "2a", 0.0789, 0.6561, 0.2256], ["H", "2a", 0.1193, 0.8894, 0.0689], ["H", "2a", 0.1235, 0.2012, 0.1362], ["H", "2a", 0.1207, 0.9052, 0.7419], ["H", "2a", 0.1265, 0.4769, 0.6722], ["H", "2a", 0.1646, 0.1407, 0.9195], ["H", "2a", 0.1519, 0.0948, 0.5293], ["H", "2a", 0.2207, 0.752, 0.6339], ["H", "2a", 0.1937, 0.3826, 0.4787], ["H", "2a", 0.2525, 0.2083, 0.7599], ["H", "2a", 0.3345, 0.8832, 0.3945], ["H", "2a", 0.3481, 0.3406, 0.331], ["H", "2a", 0.399, 0.7129, 0.9471], ["H", "2a", 0.4429, 0.0251, 0.2787], ["H", "2a", 0.4823, 0.1407, 0.5171], ["O", "2a", 0.4446, 0.4106, 0.0319], ["N", "2a", 0.2702, 0.6266, 0.9054]], "relaxed_in": "r²SCAN+rVV10", "before_relaxation": {"source": "a measured one from the Crystallography Open Database", "space_group": "P2_1", "cell": {"a": 5.334, "b": 8.478, "c": 10.036, "beta": 99.05}, "sites": [["C", "2a", 0.0187, 0, 0.2584], ["C", "2a", 0.0441, 0.6577, 0.8079], ["C", "2a", 0.0525, 0.385, 0.8579], ["C", "2a", 0.0573, 0.7853, 0.7046], ["C", "2a", 0.1032, 0.2159, 0.8204], ["C", "2a", 0.2046, 0.2928, 0.3844], ["C", "2a", 0.2807, 0.0023, 0.343], ["C", "2a", 0.2832, 0.4672, 0.9372], ["C", "2a", 0.2888, 0.1345, 0.4469], ["H", "2a", 0.0473, 0.6715, 0.2286], ["H", "2a", 0.0796, 0.8848, 0.0886], ["H", "2a", 0.0864, 0.1841, 0.1416], ["H", "2a", 0.096, 0.8837, 0.7482], ["H", "2a", 0.099, 0.4838, 0.6811], ["H", "2a", 0.1547, 0.1562, 0.9001], ["H", "2a", 0.18, 0.107, 0.5096], ["H", "2a", 0.1839, 0.7604, 0.6511], ["H", "2a", 0.1974, 0.3667, 0.4548], ["H", "2a", 0.2339, 0.214, 0.7661], ["H", "2a", 0.3133, 0.904, 0.3878], ["H", "2a", 0.3258, 0.3268, 0.3305], ["H", "2a", 0.4005, 0.6946, 0.9352], ["H", "2a", 0.4051, 0.0208, 0.2867], ["H", "2a", 0.458, 0.1444, 0.4927], ["O", "2a", 0.4508, 0.4059, 0.0187], ["N", "2a", 0.2732, 0.6198, 0.9023]]}}, "values": {"formation_energy_eV_per_atom": -0.231, "energy_above_hull_meV_per_atom": 75, "cohesive_energy_eV_per_atom": 4.54, "band_gap_eV": 5.2, "gap_is_direct": false, "least_direct_gap_eV": 5.24, "density_g_per_cm3": 1.24, "volume_Å3_per_atom": 7.89, "magnetic_order": "none", "covalent_groups_of_non_metals_per_formula_unit": {"C9H15NO": 1}, "dimensions_of_bonding": 0, "is_polar": true, "nearest_neighbours_Å": {"H–N": 1.02, "C–H": 1.09, "C–O": 1.24}, "neighbours": {"C1 and C3": "1 H at 1.10 Å and 3 C at 1.51 to 1.53 Å", "C2": "1 H at 1.10 Å, 1 N at 1.46 Å and 2 C at 1.51 and 1.52 Å", "C4, C6, C7 and C9": "2 H at 1.09 to 1.10 Å (106 to 108° apart) and 2 C at 1.51 to 1.54 Å (C–C–C 107 to 113°)", "C5": "3 H at 1.09 Å and 1 C at 1.52 Å", "C8": "1 O at 1.24 Å, 1 N at 1.34 Å (O–C–N 126°) and 1 C at 1.53 Å", "H1, H2, H3, H4, H5, H6, H7, H8, H9, H10, H11, H12, H14 and H15": "1 C at 1.09 to 1.10 Å", "H13": "1 N at 1.02 Å, facing 1 O at 1.83 Å (N–H···O 158°)", "O": "1 C at 1.24 Å", "N": "1 H at 1.02 Å and 2 C at 1.34 and 1.46 Å (C–N–C 112°)"}, "lowest_mixture_of_other_formulas": [{"formula": "CH4", "space_group": "I-43m", "share_of_atoms": 0.481, "formation_energy_eV_per_atom": -0.258, "structure_is_from": "the Materials Project"}, {"formula": "NH3·H2O", "space_group": "Pbca", "share_of_atoms": 0.269, "formation_energy_eV_per_atom": -0.675}, {"formula": "C", "share_of_atoms": 0.25}], "energy_above_that_mixture_meV_per_atom": 75}, "measured": ["Measured at 295 K: a = 5.334 Å, b = 8.478 Å, c = 10.036 Å and β = 99.05° (Journal of the American Chemical Society, 2009; COD 4105326). The relaxed volume is 8.4% smaller. In the measured cell, the relaxed fractional coordinates put every atom but H within 0.15 Å of its measured place, and every H within 0.32 Å. A measured place of H is often rough, above all where it was found with X-rays, which hardly see H and put it too near the atom that it is bonded to."], "notes_on_the_results": {"notes": ["DFT reaches this structure both by itself and after a learned potential has taken the relaxation's first steps. No distortion of lower symmetry was looked for, except any that an order of spins or orbitals brings, so the crystal may be unstable against one.", "Its volume ends 8% smaller than in the measured structure from which it began. The calculation leaves out thermal and zero-point expansion.", "The strongest bonds, judged by their lengths, form separate C₉H₁₅ON groups, and the shortest contact between those is H–O at 1.83 Å. Between atoms other than H it is O–N at 2.80 Å.", "No moments survive from a start with parallel spins.", "The band gap is indirect, from the zone-boundary point k = (0, 0, 0.5) to the zone-boundary point k = (0.5, 0, −0.5). The least direct gap lies at the zone-boundary point k = (0.5, 0, −0.5). Here k is in the reciprocal axes of the conventional cell."]}, "run_times": {"relaxation_and_ground_state": ["The learned potential PET-MAD, first guess at the structure, which DFT may not use (52 atoms): 30 s on 4 vCPUs (AMD EPYC).", "r²SCAN+rVV10 single point, 2 runs (52 atoms, 24 k-points, spin-polarised): 10 to 16 s each on 16 vCPUs (AMD EPYC).", "r²SCAN+rVV10 relaxation, 3 runs (52 atoms): from 19 s (16 k-points, 11 steps) to 27 s (24 k-points, 13 steps) on 16 vCPUs (AMD EPYC), summing to 68 s.", "r²SCAN+rVV10 single point with band energies, 2 runs (52 atoms, 24 k-points): 14 s (bands at 36 k-points) and 20 s (bands at 46 k-points) on 16 vCPUs (AMD EPYC).", "Together these used 36 vCPU-minutes."]}}